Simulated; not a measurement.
{"formula": "CeBeSc2N4", "space_group": "Cmcm", "property": "band gap", "method": {"name": "HSE06, without phonons or spin–orbit coupling, but for the values that name the coupling", "program": "dft", "known_error": "In our three tests on gaps that end in an empty f level, HSE06 without spin–orbit coupling lay 0 to 1.1 eV above the measured optical gap."}, "notes": ["Coordinates of k are in the reciprocal axes of the conventional cell."], "values": {"band_gap_eV": 0.91, "gap_type": "indirect", "valence_top_at": "Γ", "conduction_bottom_at": "zone-boundary point k = (0, 1, 0)", "least_direct_gap_eV": 1.56, "least_direct_gap_at": "Γ", "band_gap_with_spin_orbit_eV": 0.91}, "structure": {"cell": {"a": 3.196, "b": 10.526, "c": 10.724}, "sites": [["Ce", "4c", 0, 0.1029, 0.25], ["Be", "4c", 0, 0.8294, 0.25], ["Sc", "8f", 0, 0.3678, 0.0505], ["N", "4a", 0, 0, 0], ["N", "4c", 0, 0.4307, 0.25], ["N", "8f", 0, 0.2674, 0.6249]], "relaxed_in": "r²SCAN", "starting_structure": "a calculated one from the Alexandria database"}, "ground_state": {"method": "r²SCAN", "program": "dft", "energy_above_hull_meV_per_atom": 31, "band_gap_eV": 0.46, "magnetic_order": "none"}, "notes_on_the_results": {"notes": ["Spin–orbit coupling doesn't change the gap in r²SCAN on this structure, and so is taken not to change HSE06's."]}, "run_times": {"this_property": ["HSE06 single point with band energies (16 atoms, 96 k-points, bands at 1 k-point): 1.9 min on 16 vCPUs (Intel Xeon).", "HSE06 single point (16 atoms, 96 k-points): 1.9 min on 16 vCPUs (AMD EPYC).", "r²SCAN+SOC single point with band energies (16 atoms, 80 k-points, with a search for the band edges over many further k-points): 43 s on 16 vCPUs (Intel Xeon).", "Together these used 72 vCPU-minutes.", "Of these, the runs added for a study of the band edges with spin–orbit coupling (methods run: r²SCAN+SOC) used 11 vCPU-minutes.", "A calculation may also rest on runs that weren't added for it."]}}